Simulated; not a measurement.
{"series": "The ions of WCl₂₋ₙ(NH2)ₙ, in the gas", "what_changes": "the number of Cl ligands that NH2 replaces, n", "about": "These values are gathered from the members' own records, and the series may have further members that aren't given here. A pair of members is compared in the methods that have both. The methods disagree on it if two put it in opposite orders, each by more than any stated margin, and it's otherwise too close to tell if one is within that margin. Signs are counted likewise. A percentage is null where the mean size is within the margin. Agreement between methods doesn't show that they're right.", "quantities": [{"quantity": "the vertical ionisation energy, in eV", "methods_and_checks": ["Single points in PySCF, in a triple-zeta basis with diffuse functions (quadruple zeta for CCSD(T)), on ωB97X-D3(BJ) structures, with a shared spin–orbit shift and, unless the value is vertical, zero-point energy. A member may never have been made. The check that follows covers only the members that are marked as within it. On 24 measured vertical ionisation energies of transition metals' compounds (d⁰ and d¹⁰ halides and oxides, metallocenes and two carbonyls), ωB97M-V is off by a mean of 0.22 eV (2.3%), which passes the limit of 5% that was set beforehand, as do its trends."], "members": [{"member": "WCl2", "note": "The triplet of WCl2 lies too close to its quintet to be sure of its spin.", "ωB97M-V": 8.3, "PBE0-D3(BJ)": 8.29, "r²SCAN-D4": 8.16, "B2GP-PLYP-D3(BJ)": 8.17, "CCSD(T)": 8.21}, {"member": "WCl(NH2)", "note": "The triplet of WCl(NH2) lies too close to its quintet to be sure of its spin.", "ωB97M-V": 7.85, "PBE0-D3(BJ)": 7.88, "r²SCAN-D4": 7.77, "B2GP-PLYP-D3(BJ)": 7.78, "CCSD(T)": 7.83}, {"member": "W(NH2)2", "note": "The methods disagree on the spin of W(NH2)2: the triplet is lower in ωB97M-V, by up to 0.04 eV. The relaxed W(NH2)2 is taken as the quintet in every method.", "ωB97M-V": 7.42, "PBE0-D3(BJ)": 7.42, "r²SCAN-D4": 7.34, "B2GP-PLYP-D3(BJ)": 7.39, "CCSD(T)": 7.45}], "agreement": {"margin": 0.05, "all methods": {"on_each_member's_sign": {"agree": 3, "disagree": 0}, "on_each_pair's_order": {"agree": 3, "disagree": 0}}, "PBE0-D3(BJ) against ωB97M-V": {"on_each_member's_sign": {"agree": 3, "disagree": 0}, "on_each_pair's_order": {"agree": 3, "disagree": 0}, "mean_difference": 0.00667, "mean_absolute_difference_as_percent_of_the_mean_size": 0.2, "mean_absolute_difference_in_changes_between_members_as_percent_of_their_mean_size": 4.5}, "r²SCAN-D4 against ωB97M-V": {"on_each_member's_sign": {"agree": 3, "disagree": 0}, "on_each_pair's_order": {"agree": 3, "disagree": 0}, "mean_difference": -0.1, "mean_absolute_difference_as_percent_of_the_mean_size": 1.3, "mean_absolute_difference_in_changes_between_members_as_percent_of_their_mean_size": 6.8}, "B2GP-PLYP-D3(BJ) against ωB97M-V": {"on_each_member's_sign": {"agree": 3, "disagree": 0}, "on_each_pair's_order": {"agree": 3, "disagree": 0}, "mean_difference": -0.0767, "mean_absolute_difference_as_percent_of_the_mean_size": 1.0, "mean_absolute_difference_in_changes_between_members_as_percent_of_their_mean_size": 11.4}, "CCSD(T) against ωB97M-V": {"on_each_member's_sign": {"agree": 3, "disagree": 0}, "on_each_pair's_order": {"agree": 3, "disagree": 0}, "mean_difference": -0.0267, "mean_absolute_difference_as_percent_of_the_mean_size": 0.6, "mean_absolute_difference_in_changes_between_members_as_percent_of_their_mean_size": 13.6}}}, {"quantity": "the adiabatic ionisation energy, in eV", "methods_and_checks": ["Single points in PySCF, in a triple-zeta basis with diffuse functions (quadruple zeta for CCSD(T)), on ωB97X-D3(BJ) structures, with a shared spin–orbit shift and, unless the value is vertical, zero-point energy. A member may never have been made. Each ion has the lowest form that any start reached. Other isomers weren't searched for, and may lie lower. The check that follows covers only the members that are marked as within it. On 23 measured adiabatic ionisation energies of transition metals' compounds (small oxides, carbonyls, Cp compounds and three monofluorides), ωB97M-V is off by a mean of 0.22 eV (2.9%), which passes the limit of 5% that was set beforehand, as do its trends."], "members": [{"member": "WCl2", "note": "The triplet of WCl2 lies too close to its quintet to be sure of its spin.", "ωB97M-V": 8.04, "PBE0-D3(BJ)": 8.02, "r²SCAN-D4": 7.92, "B2GP-PLYP-D3(BJ)": 7.91, "CCSD(T)": 7.98}, {"member": "WCl(NH2)", "note": "The triplet of WCl(NH2) lies too close to its quintet to be sure of its spin.", "ωB97M-V": 7.28, "PBE0-D3(BJ)": 7.28, "r²SCAN-D4": 7.2, "B2GP-PLYP-D3(BJ)": 7.22, "CCSD(T)": 7.32}, {"member": "W(NH2)2", "note": "The methods disagree on the spin of W(NH2)2: the triplet is lower in ωB97M-V, by up to 0.04 eV. The relaxed W(NH2)2 is taken as the quintet in every method.", "ωB97M-V": 6.47, "PBE0-D3(BJ)": 6.47, "r²SCAN-D4": 6.38, "B2GP-PLYP-D3(BJ)": 6.41, "CCSD(T)": 6.54}], "agreement": {"margin": 0.05, "all methods": {"on_each_member's_sign": {"agree": 3, "disagree": 0}, "on_each_pair's_order": {"agree": 3, "disagree": 0}}, "PBE0-D3(BJ) against ωB97M-V": {"on_each_member's_sign": {"agree": 3, "disagree": 0}, "on_each_pair's_order": {"agree": 3, "disagree": 0}, "mean_difference": -0.00667, "mean_absolute_difference_as_percent_of_the_mean_size": 0.1, "mean_absolute_difference_in_changes_between_members_as_percent_of_their_mean_size": 1.3}, "r²SCAN-D4 against ωB97M-V": {"on_each_member's_sign": {"agree": 3, "disagree": 0}, "on_each_pair's_order": {"agree": 3, "disagree": 0}, "mean_difference": -0.0967, "mean_absolute_difference_as_percent_of_the_mean_size": 1.3, "mean_absolute_difference_in_changes_between_members_as_percent_of_their_mean_size": 2.5}, "B2GP-PLYP-D3(BJ) against ωB97M-V": {"on_each_member's_sign": {"agree": 3, "disagree": 0}, "on_each_pair's_order": {"agree": 3, "disagree": 0}, "mean_difference": -0.0833, "mean_absolute_difference_as_percent_of_the_mean_size": 1.1, "mean_absolute_difference_in_changes_between_members_as_percent_of_their_mean_size": 4.5}, "CCSD(T) against ωB97M-V": {"on_each_member's_sign": {"agree": 3, "disagree": 0}, "on_each_pair's_order": {"agree": 3, "disagree": 0}, "mean_difference": 0.0167, "mean_absolute_difference_as_percent_of_the_mean_size": 0.8, "mean_absolute_difference_in_changes_between_members_as_percent_of_their_mean_size": 8.3}}}, {"quantity": "the adiabatic electron affinity, in eV", "methods_and_checks": ["Single points in PySCF, in a triple-zeta basis with diffuse functions (quadruple zeta for CCSD(T)), on ωB97X-D3(BJ) structures, with a shared spin–orbit shift and, unless the value is vertical, zero-point energy. A member may never have been made. Each ion has the lowest form that any start reached. Other isomers weren't searched for, and may lie lower. The check that follows covers only the members that are marked as within it. On 36 measured adiabatic electron affinities of transition metals' compounds (mostly oxides and carbonyls, with only two halides), ωB97M-V is off by a mean of 0.20 eV (9.8%), which passes the limit of 12% that was set beforehand, as do its trends."], "members": [{"member": "WCl2", "note": "The methods disagree on the spin of WCl2⁻: the sextet is lower in PBE0-D3(BJ) and r²SCAN-D4, by up to 0.41 eV. The relaxed WCl2⁻ is taken as the quartet in every method. The triplet of WCl2 lies too close to its quintet to be sure of its spin.", "ωB97M-V": 2.15, "PBE0-D3(BJ)": 1.78, "r²SCAN-D4": 1.65, "B2GP-PLYP-D3(BJ)": 2.03, "CCSD(T)": 2.07}, {"member": "WCl(NH2)", "note": "The triplet of WCl(NH2) lies too close to its quintet to be sure of its spin.", "ωB97M-V": 1.38, "PBE0-D3(BJ)": 1.05, "r²SCAN-D4": 0.93, "B2GP-PLYP-D3(BJ)": 1.29, "CCSD(T)": 1.35}, {"member": "W(NH2)2", "note": "The methods disagree on the spin of W(NH2)2: the triplet is lower in ωB97M-V, by up to 0.04 eV. The relaxed W(NH2)2 is taken as the quintet in every method.", "ωB97M-V": 0.83, "PBE0-D3(BJ)": 0.54, "r²SCAN-D4": 0.46, "B2GP-PLYP-D3(BJ)": 0.73, "CCSD(T)": 0.84}], "agreement": {"margin": 0.05, "all methods": {"on_each_member's_sign": {"agree": 3, "disagree": 0}, "on_each_pair's_order": {"agree": 3, "disagree": 0}}, "PBE0-D3(BJ) against ωB97M-V": {"on_each_member's_sign": {"agree": 3, "disagree": 0}, "on_each_pair's_order": {"agree": 3, "disagree": 0}, "mean_difference": -0.33, "mean_absolute_difference_as_percent_of_the_mean_size": 22.7, "mean_absolute_difference_in_changes_between_members_as_percent_of_their_mean_size": 6.1}, "r²SCAN-D4 against ωB97M-V": {"on_each_member's_sign": {"agree": 3, "disagree": 0}, "on_each_pair's_order": {"agree": 3, "disagree": 0}, "mean_difference": -0.44, "mean_absolute_difference_as_percent_of_the_mean_size": 30.3, "mean_absolute_difference_in_changes_between_members_as_percent_of_their_mean_size": 9.8}, "B2GP-PLYP-D3(BJ) against ωB97M-V": {"on_each_member's_sign": {"agree": 3, "disagree": 0}, "on_each_pair's_order": {"agree": 3, "disagree": 0}, "mean_difference": -0.103, "mean_absolute_difference_as_percent_of_the_mean_size": 7.1, "mean_absolute_difference_in_changes_between_members_as_percent_of_their_mean_size": 2.3}, "CCSD(T) against ωB97M-V": {"on_each_member's_sign": {"agree": 3, "disagree": 0}, "on_each_pair's_order": {"agree": 3, "disagree": 0}, "mean_difference": -0.0333, "mean_absolute_difference_as_percent_of_the_mean_size": 2.8, "mean_absolute_difference_in_changes_between_members_as_percent_of_their_mean_size": 6.8}}}, {"quantity": "the peak of the total cross section for ionisation by electrons, in Å²", "methods_and_checks": ["The binary-encounter-Bethe (BEB) model, on PySCF's Hartree–Fock orbitals with its threshold moved to DFT's ionisation energy, or on G₀W₀'s levels from ωB97X-D3(BJ). Both have core potentials beyond Ne. On 1 measured peak cross section of a transition metal's compound, BEB on Hartree–Fock's levels is off by 0.30 Å² (2.0%), but that is too few to judge."], "members": [{"member": "WCl2", "note": "The triplet of WCl2 lies too close to its quintet to be sure of its spin.", "BEB on Hartree–Fock's levels": 11.3, "BEB on G₀W₀'s levels": 13.0}, {"member": "WCl(NH2)", "note": "The triplet of WCl(NH2) lies too close to its quintet to be sure of its spin.", "BEB on Hartree–Fock's levels": 11.3, "BEB on G₀W₀'s levels": 13.0}, {"member": "W(NH2)2", "note": "The methods disagree on the spin of W(NH2)2: the triplet is lower in ωB97M-V, by up to 0.04 eV. The relaxed W(NH2)2 is taken as the quintet in every method.", "BEB on Hartree–Fock's levels": 11.1, "BEB on G₀W₀'s levels": 13.1}], "agreement": {"BEB on G₀W₀'s levels against BEB on Hartree–Fock's levels": {"on_each_member's_sign": {"agree": 3, "disagree": 0}, "on_each_pair's_order": {"agree": 0, "disagree": 2, "too_close_to_tell": 1}, "mean_difference": 1.8, "mean_absolute_difference_as_percent_of_the_mean_size": 16.0, "mean_absolute_difference_in_changes_between_members_as_percent_of_their_mean_size": 150.0}}}, {"quantity": "the mean static electronic polarisability, in Å³", "methods_and_checks": ["ωB97M-V without its VV10 term, in PySCF, with all electrons in x2c-TZVPPall and diffuse functions. The polarisability is the electronic part alone, from the dipole in small static fields. The check that follows covers only the members that are marked as within it. On 16 measured polarisabilities (of hydrides, halides, three metallocenes and OsO4), ωB97M-V is off by a mean of 0.31 Å³ (3.6%), which passes the limit of 6% that was set beforehand, as do its trends."], "members": [{"member": "WCl2", "note": "The triplet of WCl2 lies too close to its quintet to be sure of its spin.", "ωB97M-V": 10.9}, {"member": "WCl(NH2)", "note": "The triplet of WCl(NH2) lies too close to its quintet to be sure of its spin.", "ωB97M-V": 10.7}, {"member": "W(NH2)2", "note": "The methods disagree on the spin of W(NH2)2: the triplet is lower in ωB97M-V, by up to 0.04 eV. The relaxed W(NH2)2 is taken as the quintet in every method.", "ωB97M-V": 10.6}]}]}